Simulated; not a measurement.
{"formula": "MnFeAl2", "space_group": "Cmmm", "property": "magnetocrystalline anisotropy and orbital moments", "method": {"name": "r²SCAN with spin–orbit coupling, in the projected form, by second variation, summed by tetrahedra", "program": "dft", "known_error": "On 20 ferromagnetic metals in our tests, given their measured structures and orders, it had the measured easy direction for 16 and the anisotropy constant within a factor of two for 10, but another order can reverse its sign. r²SCAN has no unique form for spins that can tilt. On 60 random magnets with small cells, in the DFT code but with smearing, older PAW data and coarser k-meshes, the spin–orbit part in its multicollinear form, which we trust less, differed from the projected form's by a median of 21%, and had the other sign for 6. In the projected form, second variation came within 10% of self-consistent runs for 56 of the 58 of those that had both."}, "notes": ["These values belong to the calculated collinear order, which may well not be the real one, and another order would have others.", "The anisotropy is for 0 K, and includes the dipolar energy. We haven't tested the orbital moments against measurements.", "The remaining notes are on the crystal's structure and ground state.", "r²SCAN can give a metal moments that are too large, or that the real one lacks, and can choose the wrong order."], "values": {"anisotropy_constant_MJ_per_m3": 0.48, "anisotropy_energy_meV_per_magnetic_atom": 0.08, "easy_axis": "c", "hard_axis": "b", "direction_is_clear_of_the_k_point_error": true, "orbital_moments_μB": {"spins along c": {"Mn": 0.015, "Fe": 0.05}, "spins along a": {"Mn": 0.006, "Fe": 0.058}}}, "structure": {"cell": {"a": 5.383, "b": 7.343, "c": 2.707}, "sites": [["Mn", "2a", 0, 0, 0], ["Fe", "2b", 0.5, 0, 0], ["Al", "4f", 0.25, 0.25, 0.5]], "relaxed_in": "r²SCAN", "starting_structure": "a calculated one from the Alexandria database"}, "ground_state": {"method": "r²SCAN", "program": "dft", "energy_above_hull_meV_per_atom": null, "magnetic_order": "antiferromagnetic"}, "notes_on_the_results": {"notes": ["In the calculated order, spins are parallel out to 2.71 Å, and opposed in all of the Fe–Mn pairs at 3.67 Å and in none at 3.82 Å. The real crystal's pattern can be another.", "Spin–orbit coupling is added to the collinear state by second variation. In r²SCAN the spin moments within atomic spheres are Mn ±3.16, Fe ±2.53 μB. The magnetic atoms are taken to be those of Mn and Fe.", "The easiest direction is c. Spins along a cost 0.080 meV per magnetic atom more, and along b, the hardest, 0.114. The barrier between the first two is K = 0.48 MJ/m³, to within about 0.02 from the k-points and how they are summed.", "In meV per magnetic atom, the energy along a less that along c is made of +0.077 from spin–orbit coupling in second variation with smearing, +0.001 from removing the smearing and +0.002 from the dipolar fields between the atoms (without a sample's shape). Half the change in each element's spin–orbit energy is Mn +0.090, Fe −0.014, Al +0.000. That splits what two elements cause together equally between them, and would add up to the first part if second order were exact.", "Orbital moments are means over a site's atoms, projected on orthogonalised (Löwdin) atomic orbitals, in second variation, and positive where parallel to the atom's spin.", "The dipolar part is summed over the spin density of the run without spin–orbit coupling. It leaves out each atom's field on itself, taking an atom to be all the points that lie nearest to it.", "In its projected form, r²SCAN sees the spin density only along the direction that is being tested, so a tilt of the spins away from that direction has no exchange field.", "The finest k-mesh has 3,072 points. The directions' energies are summed on it by tetrahedra, which have no smearing but converge more slowly with the k-mesh. The density, the spin and orbital moments and the elements' shares have a Gaussian smearing of 0.1 eV. The PAW data and the cutoff, of 561 eV, are the defaults of the DFT code.", "The remaining notes are on the crystal's structure and ground state.", "The energy above the hull isn't given."]}, "run_times": {"this_property": ["r²SCAN single point (8 atoms, 384 k-points, spin-polarised): 15 s on 4 vCPUs (Intel Xeon).", "NumPy and SciPy, dipolar sum over the spin density: 2 s on 4 vCPUs (Intel Xeon).", "r²SCAN single point with force-theorem magnetic anisotropy, continued from the converged state (8 atoms, 384 k-points, 3,072-point k-mesh for the non-self-consistent bands, spin-polarised): 2.3 min on 4 vCPUs (Intel Xeon).", "Together these used 10 vCPU-minutes."]}}